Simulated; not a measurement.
{"formula": "ScWRu2", "space_group": "P4/mmm", "property": "orbital make-up of the electronic states", "method": {"name": "r²SCAN, with Löwdin's projections of the states", "program": "our DFT code", "known_error": "In our tests on 61 crystals, our DFT code and VASP agreed within 0.05 eV on a centre and 1 point on a share nine times in ten, but another choice of orbitals often changes a share by 10 to 60% of itself, and typically moves a centre by 0.1 eV, or by 0.3 for an early metal's d and 0.7 for a metal's p."}, "notes": ["Our DFT code projects the states on free atoms' orbitals, made orthogonal by Löwdin's method, and our own script averages over energy, so counts and shares are approximate.", "A shell's centre is the mean energy of the middle 80% of its filled states, over all its element's atoms, and its marks are the means around their 10% and 90% points. Its count includes its share of the bonds, so a formally empty shell has one too.", "Energies are from the Fermi level, and states are counted down to −12 eV, or −17 for Sc 3d and W 5d. A shell may have gaps between its marks, so its centre is a mean and needn't be a level. Weight in a distant band can pull a mark far out, and the centre too.", "Densities of states are of both spins, and are converged to about 5%, except beside narrow peaks and in dips. Those at the Fermi level are averaged over about 0.1 eV, so beside a steep edge they take in its tail.", "The rest of the states lies in shells that aren't named, such as most elements' outer s, or in no orbital, as between the atoms. Most metals' empty p shells aren't projected on, so their neighbours' counts and shares take in part of that weight.", "The d shell of Sc is wide enough to take in part of the neighbours' states, so its weight in the filled states and at the Fermi level can be too high.", "These states are calculated without spin–orbit coupling, which would split W 5d."], "structure": {"cell": {"a": 3.097, "c": 6.43}, "sites": [["Sc", "1a", 0, 0, 0], ["W", "1b", 0, 0, 0.5], ["Ru", "2h", 0.5, 0.5, 0.2589]], "relaxed_in": "r²SCAN", "starting_structure": "a calculated one from the Alexandria database"}, "values": {"filled_shells": {"Sc 3d": {"electrons_per_atom": 1.9, "centre_eV": -2.84, "lower_mark_eV": -4.9, "upper_mark_eV": -1.2}, "W 5d": {"electrons_per_atom": 4.7, "centre_eV": -3.76, "lower_mark_eV": -5.6, "upper_mark_eV": -0.8}, "Ru 4d": {"electrons_per_atom": 7.3, "centre_eV": -3.31, "lower_mark_eV": -5.2, "upper_mark_eV": -1.6}}, "states_at_the_fermi_level_per_eV_per_atom": 0.73, "mean_states_per_eV_per_atom_in_ranges_from_the_fermi_level": {"−1.5 to 0 eV": 0.38, "−0.3 to 0 eV": 0.5, "0 to 0.3 eV": 1.0, "0 to 1.5 eV": 1.2}, "shares_at_the_fermi_level_percent": {"Ru 4d": 50, "W 5d": 40, "Sc 3d": 4, "the rest": 7}, "states_at_the_fermi_level_per_eV_per_atom_of_its_element": {"Sc 3d": 0.12, "W 5d": 1.16, "Ru 4d": 0.72}}, "ground_state": {"method": "r²SCAN", "program": "our DFT code", "energy_above_hull_meV_per_atom": 96, "magnetic_order": "none"}, "notes_on_the_results": {"notes": ["Within 1.5 eV of the Fermi level the density of states, per eV and atom and averaged over about 0.1 eV, is highest (1.69) at the upper end of that range. Within 1.5 eV of the Fermi level it is lowest (0.23) at −0.70 eV."]}, "run_times": {"this_property": ["Our DFT code, r²SCAN single point with density of states (4 atoms, 726 k-points, 4,410-point k-mesh for the density of states): 30 s on 4 vCPUs (Intel Xeon)."]}}